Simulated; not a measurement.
{"formula": "Rb2CrCl5", "space_group": "P4/mmm", "property": "band gap", "method": {"name": "HSE06, without phonons or spin–orbit coupling", "program": "dft", "known_error": "In our tests on 44 magnetic insulators of 3d metals, HSE06 missed the measured gap, mostly an edge of absorption, by 0.7 eV on average, and was usually too wide."}, "notes": ["Whether the gap is direct is judged in the zone of the magnetic cell, which is twice as large as the crystal's primitive cell and folds its bands.", "Excitations within a partly filled d shell can absorb light far below this gap.", "The remaining notes are on the crystal's structure and ground state.", "r²SCAN+U+rVV10 can choose the wrong magnetic order, or give one to a crystal that really has none."], "values": {"band_gap_eV": 2.97, "gap_type": "indirect, but nearly direct", "least_direct_gap_eV": 3.0, "sizes_of_the_largest_moments_within_atomic_spheres_μB": {"Cr": 2.75}}, "structure": {"cell": {"a": 7.01, "c": 4.745}, "sites": [["Rb", "2e", 0, 0.5, 0.5], ["Cr", "1a", 0, 0, 0], ["Cl", "1b", 0, 0, 0.5], ["Cl", "4j", 0.2366, 0.2366, 0]], "relaxed_in": "r²SCAN+U+rVV10 (U = 1 eV on Cr)", "starting_structure": "a guess, made by putting other elements into a structure that a learned potential had relaxed, and scaling its cell"}, "ground_state": {"method": "r²SCAN+U+rVV10", "program": "dft", "energy_above_hull_meV_per_atom": 36, "band_gap_eV": 1.86, "magnetic_order": "antiferromagnetic"}, "run_times": {"this_property": ["HSE06 single point with band energies (16 atoms, 3×3×3 k-mesh, bands at 5 k-points, spin-polarised): 74 s on 16 vCPUs (Intel Xeon)."]}}